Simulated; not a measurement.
{"formula": "SrAl2Sb2", "space_group": "R-3m", "property": "phonon spectrum", "method": {"name": "harmonic phonons by finite displacements in r²SCAN+rVV10", "program": "The DFT code for the forces and phonopy 4.13 for the interpolation, with our own scripts for the force constants and sums", "known_error": "In our tests on crystals that r²SCAN makes metals without moments, the entropy at 298 K was typically 2% from the measured one and at worst 13% too low (13 crystals), the highest optical frequency at Γ, without any longitudinal shift, typically 4% and at worst 14% (14), and the zone's boundary wasn't tested."}, "notes": ["The force constants are from frozen waves at 4 distinct wavevectors, on a superlattice that is at least 8 Å across.", "The band gap in r²SCAN+rVV10 is too small for Born charges, so the LO–TO splitting is left out near Γ, and the top of each band of modes may be too low. So may the highest frequency, and any gap between the bands may be too wide or not be real.", "On a superlattice under 10 Å across the displacements may be off by 5% or more, since it has few of the long waves on which they rest.", "The sums over the modes are given whether or not the crystal survives to each temperature, and leave out anharmonicity and thermal expansion.", "The k-points can move a metal's low modes far: in our tests a denser mesh raised one by half in one metal, and made a large imaginary one real in another.", "An instability that the Fermi surface causes between the calculated wavevectors could be missed, as could a weak one to a uniform strain.", "The Debye temperature is that of a Debye spectrum with the same mean frequency, and can lie far from the usual one, which rests on the sound waves.", "The dispersion's lines are in the reciprocal axes of the conventional cell, and run from Γ up to the wave that doubles the primitive cell. A point with * is interpolated, which is least sure for the lowest branches, and can make a real mode imaginary. On a superlattice under 10 Å across, a low mode with * can be off by half or more, as one was in our test of HfVGe. Without the LO–TO splitting, its longitudinal modes may be too low at ζ = 0, and any interpolated point is less sure.", "Wavevectors q are in the reciprocal axes of the conventional cell.", "The values leave out spin–orbit coupling."], "caution": "Some of these results are doubtful; see the notes after them.", "structure": {"cell": {"a": 4.362, "c": 27.109}, "sites": [["Sr", "3a", 0, 0, 0], ["Al", "6c", 0, 0, 0.4531], ["Sb", "6c", 0, 0, 0.2523]], "relaxed_in": "r²SCAN+rVV10", "starting_structure": "a calculated one from the Alexandria database"}, "values": {"has_imaginary_modes": false, "highest_frequency_cm-1": 411, "optical_frequencies_at_gamma_cm-1": [69, 69, 101, 101, 107, 133, 227, 252, 252, 258, 258, 409], "frequencies_at_zone_boundary_cm-1": {"q = (0, 0, 3/2)": [40, 40, 54, 54, 72, 73, 104, 104, 157, 231, 252, 252, 259, 259, 411], "q = (0, 1/2, 1)": [46, 52, 70, 86, 105, 110, 119, 136, 140, 200, 240, 248, 275, 277, 403], "q = (1/2, 0, 1/2)": [66, 73, 74, 76, 87, 99, 112, 143, 149, 199, 240, 247, 274, 281, 402]}, "dispersion_cm-1": {"(ζ, 0, 0)": {"ζ = 0": [0, 0, 0, 69, 69, 101, 101, 107, 133, 227, 252, 252, 258, 258, 409], "ζ = 3/8*": [65, 66, 69, 71, 85, 109, 119, 132, 140, 202, 243, 249, 272, 276, 403], "ζ = 3/4*": [43, 44, 62, 76, 103, 104, 114, 121, 135, 212, 246, 254, 266, 267, 407], "ζ = 9/8*": [38, 47, 58, 63, 71, 91, 103, 111, 147, 225, 251, 255, 257, 261, 409], "ζ = 3/2": [46, 52, 70, 86, 105, 110, 119, 136, 140, 200, 240, 248, 275, 277, 403]}, "(ζ, ζ, 0)": {"ζ = 0": [0, 0, 0, 69, 69, 101, 101, 107, 133, 227, 252, 252, 258, 258, 409], "ζ = 1/6*": [43, 67, 74, 78, 87, 107, 111, 127, 128, 208, 248, 254, 266, 267, 404], "ζ = 1/4*": [55, 61, 72, 103, 104, 113, 120, 127, 135, 200, 249, 254, 266, 270, 402], "ζ = 1/3*": [64, 70, 76, 86, 110, 119, 123, 129, 142, 198, 256, 256, 262, 265, 401], "ζ = 1/2": [46, 52, 70, 86, 105, 110, 119, 136, 140, 200, 240, 248, 275, 277, 403]}, "(0, 0, ζ)": {"ζ = 0": [0, 0, 0, 69, 69, 101, 101, 107, 133, 227, 252, 252, 258, 258, 409], "ζ = 3/8*": [12, 12, 21, 67, 67, 102, 102, 103, 138, 228, 252, 252, 258, 258, 409], "ζ = 3/4*": [24, 24, 41, 63, 63, 95, 103, 103, 147, 229, 252, 252, 258, 258, 410], "ζ = 9/8*": [34, 34, 58, 58, 58, 85, 103, 103, 154, 230, 252, 252, 259, 259, 411], "ζ = 3/2": [40, 40, 54, 54, 72, 73, 104, 104, 157, 231, 252, 252, 259, 259, 411]}}, "density_of_states": {"bin_width_cm-1": 25, "percent_of_modes": [0, 3, 16, 14, 14, 12, 0, 2, 4, 7, 18, 1, 0, 0, 0, 0, 7]}, "mean_frequency_cm-1": 166, "mean_frequency_by_element_cm-1": {"Sr": 104, "Al": 252, "Sb": 110}, "debye_temperature_of_the_mean_frequency_K": 318, "widest_gap_cm-1": 120, "branch_groups": [{"branches": 9, "range_cm-1": [0, 157], "kinetic_energy_percent": {"Sb": 58, "Sr": 33}}, {"branches": 1, "range_cm-1": [198, 231], "kinetic_energy_percent": {"Al": 71, "Sb": 28}}, {"branches": 4, "range_cm-1": [240, 281], "kinetic_energy_percent": {"Al": 86, "Sb": 13}}, {"branches": 1, "range_cm-1": [401, 411], "kinetic_energy_percent": {"Al": 99}}], "zero_point_energy_meV_per_atom": 30.8, "vibrational_free_energy_meV_per_atom": {"50 K": 30, "100 K": 25, "200 K": 3, "298 K": -29, "600 K": -171, "1000 K": -418}, "vibrational_entropy_J_per_K_mol_atoms": {"50 K": 5.1, "100 K": 13.8, "200 K": 27.0, "298 K": 36.0, "600 K": 52.8, "1000 K": 65.4}, "isochoric_heat_capacity_J_per_K_mol_atoms": {"50 K": 8.9, "100 K": 16.1, "200 K": 21.6, "298 K": 23.3, "600 K": 24.5, "1000 K": 24.8}, "isochoric_specific_heat_at_298_K_J_per_g_K": 0.302, "mean_on_site_force_constant_N_per_m": {"Sr": 62, "Al": 114, "Sb": 112}, "rms_displacement_along_one_axis_at_298_K_Å": {"Sr": 0.11, "Al": 0.108, "Sb": 0.101}, "rms_displacement_along_one_axis_at_0_K_Å": {"Sr": 0.046, "Al": 0.056, "Sb": 0.04}, "rms_displacement_by_axis_at_298_K_Å": {"Sr": {"c": 0.117, "perpendicular to c": 0.106}, "Al": {"c": 0.107, "perpendicular to c": 0.108}, "Sb": {"c": 0.11, "perpendicular to c": 0.096}}}, "ground_state": {"method": "r²SCAN+rVV10", "program": "dft", "energy_above_hull_meV_per_atom": 36, "magnetic_order": "none"}, "notes_on_the_results": {"notes": ["With so small a gap the electrons are smeared by 0.15 eV, as a metal's are, which can put some of them across it.", "The zone's boundary is listed only where a wave doubles the cell. The softest mode there has 58% of its kinetic energy on Sb, 30% on Sr and 11% on Al, and moves the atoms mostly perpendicular to c. Sr moves furthest.", "It's calculated as a metal, without LO–TO splitting, so if the real crystal has a gap, the top of each band of modes may be too low.", "The remaining notes are on the crystal's structure and ground state.", "In r²SCAN+rVV10, a gap as narrow as this crystal's is often half the real one, or less."]}, "run_times": {"this_property": ["r²SCAN+rVV10 single point (5 atoms, 784 k-points): 13 s on 4 vCPUs (AMD EPYC).", "r²SCAN+rVV10 single point, 22 runs: from 12 s (5 atoms, 784 k-points) to 34 s (10 atoms, 392 k-points) on 16 vCPUs (AMD EPYC), summing to 7.8 min.", "phonopy, phonon spectrum and thermal properties from given force constants (5 atoms): 2 s on 4 vCPUs (AMD EPYC).", "phonopy, phonon density of states from given force constants (5 atoms): 2 s on 4 vCPUs (AMD EPYC).", "phonopy, phonon dispersion from given force constants (5 atoms): 2 s on 4 vCPUs (AMD EPYC).", "Together these used 2.1 vCPU-hours."]}}